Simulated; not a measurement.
{"formula": "SrSiN2", "space_group": "P2_1/c", "property": "quasiparticle band gap", "method": {"name": "G₀W₀ from r²SCAN, without phonons or spin–orbit coupling, but for the values that name the coupling", "program": "dft", "known_error": "In our tests on 44 semiconductors without heavy atoms, none an oxide, G₀W₀ from r²SCAN missed the measured band gap by 0.15 eV on average, and was more often too wide."}, "notes": ["For the gap with spin–orbit coupling, each band edge is moved as the coupling moves it in r²SCAN.", "Excitons absorb light below this gap: by some tens of meV in a covalent semiconductor, by up to several tenths of an eV in an oxide, and by 1 to 4 eV where molecular ions or separate groups, such as NO₂⁻ or VO₄³⁻, hold them.", "The DFT code gives the quasiparticle levels, and our own scripts extrapolate them in plane waves and k-points and interpolate them onto a denser mesh of k-points.", "Coordinates of k are in the reciprocal axes of the conventional cell."], "caution": "Some of these results are doubtful; see the notes after them.", "values": {"band_gap_eV": 4.6, "gap_type": "indirect", "valence_top_at": "zone-boundary point k = (0.5, 0, 0)", "conduction_bottom_at": "Γ", "least_direct_gap_eV": 4.75, "least_direct_gap_at": "Γ", "numerical_error_eV": 0.07, "quasiparticle_weight_at_valence_top": 0.78, "quasiparticle_weight_at_conduction_bottom": 0.83, "gap_between_the_same_states_in_r²SCAN_eV": 3.4, "gap_between_the_same_states_with_bare_exchange_eV": 11.0, "band_gap_with_spin_orbit_eV": 4.6, "least_direct_gap_with_spin_orbit_eV": 4.75}, "measured": ["Measured: band gap 4.2 eV (powder, diffuse reflectance).", "Measured: optical gap 4.2 eV (roughly, at an unstated temperature)."], "structure": {"cell": {"a": 5.995, "b": 7.273, "c": 5.509, "beta": 113.49}, "sites": [["Sr", "4e", 0.1617, 0.0707, 0.3241], ["Si", "4e", 0.3926, 0.6413, 0.4343], ["N", "4e", 0.2819, 0.7274, 0.1188], ["N", "4e", 0.2932, 0.0899, 0.9162]], "relaxed_in": "r²SCAN", "starting_structure": "a measured one from the Crystallography Open Database"}, "ground_state": {"method": "r²SCAN", "program": "dft", "energy_above_hull_meV_per_atom": 0, "band_gap_eV": 3.4, "magnetic_order": "none"}, "notes_on_the_results": {"notes": ["Those differ slightly, which adds to the error of any difference between the runs, and can by itself fail a check.", "On 32 k-points, with the screening and the empty bands cut off at 100 eV, G₀W₀'s gap is an unconverged 4.19 eV. Extrapolating the mesh, from 12 and 32 points, changes that by −0.01 eV. Extrapolating the basis, by runs with harder PAW files and cutoffs of up to 260 eV on a coarser mesh, and by a remainder that is fitted to higher cutoffs in small cells, changes it by +0.41 eV. The numerical error is about ±0.07 eV, mostly from the basis.", "Spin–orbit coupling changes r²SCAN's gap by under 0.02 eV."]}, "run_times": {"this_property": ["G₀W₀@r²SCAN quasiparticle energies with their ground state, 2 runs (16 atoms, 548 bands, 100 eV screening cutoff): 18 s (4 k-points) and 34 s (12 k-points) on 4 vCPUs (Intel Xeon).", "G₀W₀@r²SCAN quasiparticle energies with their ground state (16 atoms, 32 k-points, 548 bands, 100 eV screening cutoff): 24 s on 16 vCPUs (Intel Xeon).", "G₀W₀@r²SCAN quasiparticle energies with their ground state, 2 runs (16 atoms, 4 k-points): 2.9 min (586 bands, 105 eV screening cutoff) and 11 min (1,108 bands, 165 eV screening cutoff) on 4 vCPUs (Intel Xeon).", "G₀W₀@r²SCAN quasiparticle energies with their ground state (16 atoms, 4 k-points, 2,145 bands, 260 eV screening cutoff): 13 min on 16 vCPUs (Intel Xeon).", "r²SCAN single point with band energies (16 atoms, 48 k-points, bands at 13 k-points): 15 s on 4 vCPUs (Intel Xeon).", "r²SCAN+SOC single point with band energies (16 atoms, 48 k-points, with a search for the band edges over many further k-points): 23 s on 16 vCPUs (Intel Xeon).", "Together these used 4.5 vCPU-hours."]}}